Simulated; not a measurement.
{"fragment": "SiI3N(CH3)2", "formula": "SiC2H6NI3", "face": "Mo₃Si(110)", "about": "Part of a network of reactions for the thermal atomic layer deposition of Mo3Si on itself. The slab was cut from the crystal at rev-vdW-DF2's lattice (a = 4.891 Å), and is 6.7 Å thick, with its lowest 44% of atoms held and Si outermost. In rev-vdW-DF2 it had the lowest surface energy of 15 endings of 5 low-index faces that aren't polar, each in its smallest cell, at chemical potentials midway between those of the film's equilibria with its two neighbouring solids. In rev-vdW-DF2's tests of this slab with Cl, CO and an adatom, a finer k-mesh than the energies' moved an energy of adsorption by up to 0.008 eV (0.5%), a wider cell (where the site was the same) by 0.005 eV (0.3%), and more held layers by 0.05 eV (3.1%), where the percentages are of those energies' mean size.", "method": "Plane-wave PAW DFT. rev-vdW-DF2 made the structures and vibrations, from starts that learned potentials proposed, and r²SCAN+rVV10, optB88-vdW and RPBE are single points on those structures. optB88-vdW is close kin to rev-vdW-DF2, so their agreement shows little, and RPBE has no dispersion, so it binds large fragments too weakly. A star marks what is adsorbed. Each fragment is alone in its cell on a clean face, where a film that grows is crowded and rough. Energies are electronic, with no zero-point energy unless they say so. The slab is Mo48Si24, with its lowest 32 atoms held, in a cell of 1.35 nm² by 27.5 Å, with a dipole correction. Its k-mesh is 2×2 shifted for structures and 3×3 shifted for energies, which are extrapolated from a Gaussian smearing of 0.2 eV. Each energy had a search for lower electronic states. rev-vdW-DF2's also tested for a magnet, and the other methods have spin only where it found one. Free molecules and solids were relaxed in rev-vdW-DF2 too, in cells and meshes of their own, and each method has one cutoff for them and the slab. Atoms count as bonded within 1.22 times the sum of their covalent radii plus 0.1 Å, and hollows of different stacking aren't told apart. Wavenumbers are with the slab held still, so by the reduced mass the stretch of a bond to one of its atoms is too low, by up to about half where that atom is much the lighter.", "search": "The learned potential PET-MAD relaxed 112 starts, which were made by bringing the free molecule down onto the face, so a form that lies behind a barrier isn't among them. It then tried 96 changes to the lowest. Another learned potential relaxed 144 more starts. DFT relaxed 6 of the proposed structures. Its state came from none of those searches' starts, but from a second search or a saddle's descent.", "known_errors": ["Against 9 binding energies of H, O and small molecules on Ru, Rh and Ir, derived from measurements, the mean absolute error was 0.33 eV (29% of the mean size) in rev-vdW-DF2, 0.49 (43%) in r²SCAN+rVV10, 0.33 (29%) in optB88-vdW and 0.29 (25%) in RPBE. In rev-vdW-DF2, all of them were too strong. RPBE's error is mostly that of NH₃ and two alkanes, which it binds too weakly or not at all. In rev-vdW-DF2, 7 differences between them of over 0.2 eV (0.61 on average) were 25% off, and 100% had the right sign. So rev-vdW-DF2 missed our pass mark (0.2 eV and 25%, with differences under 50% off and 85% right in sign). Trends between faces are barely tested. No measured case had a halogen, a precursor or a large ligand, or was on Mo or a compound.", "A random 75 early fragments were searched again, about three times as hard and from another seed. In rev-vdW-DF2 that found a state over 0.1 eV lower (3% of a mean formation energy) in 6 of them, by at most 0.8 eV. The larger ones among them had had about 50 to 65 starts on PET-MAD, where later ones have 112."], "first_starts_that_became_something_else_on_PET-MAD": {"SiI2N(CH3)2* + I*": 6}, "adsorption_energy_eV": {"reaction": "SiI3N(CH3)2(g) → SiI3N(CH3)2*", "rev-vdW-DF2": -1.56, "r²SCAN+rVV10": -1.4, "optB88-vdW": -1.57, "RPBE": 0.38, "range": "1.95 eV, 159% of their mean size (0.17 eV without RPBE)", "signs": "differ, but only by RPBE's"}, "formation_energy_eV": {"reaction": "2 CH4(g) + NH3(g) + SiH4(g) + 3 HI(g) → SiI3N(CH3)2* + 6 H2(g)", "rev-vdW-DF2": -2.22, "r²SCAN+rVV10": -1.93, "optB88-vdW": -2.33, "RPBE": 0.59, "range": "2.92 eV, 165% of their mean size (0.40 eV without RPBE)", "signs": "differ, but only by RPBE's"}, "desorption": {"about": "Whole, by detailed balance with an ideal gas, assuming that every collision sticks with no barrier, on 15 sites a nm². It may react sooner. The adsorbate's atoms vibrate harmonically on a rigid slab, with imaginary modes and those under 50 cm⁻¹ raised to that, which understates the entropy of what is loosely bound.", "°C": [200, 300, 400], "rev-vdW-DF2_zero_point_change_on_adsorbing_eV": 0.01, "free_energy_of_adsorption_at_10_Pa_eV": {"rev-vdW-DF2": [-0.02, 0.29, 0.6], "r²SCAN+rVV10": [0.14, 0.45, 0.76], "optB88-vdW": [-0.02, 0.29, 0.59]}, "log10_rate_constant_per_s": {"rev-vdW-DF2": [3.4, 6.1, 8.0], "r²SCAN+rVV10": [5.1, 7.5, 9.2], "optB88-vdW": [3.3, 6.1, 7.9], "range": [1.8, 1.4, 1.3]}, "unbound_at_this_structure_or_too_weakly_bound_for_a_rate_in": ["RPBE"]}, "in_rev-vdW-DF2": {"bonded": "N to 1 Si; Si to 1 Si; I to 1 Mo; I to 1 Mo and 1 Si", "bonds_to_the_slab_Å": {"N5–Si(s)": [1.99], "Si10–Si(s)": [2.7], "I11–Mo(s)": [2.88], "I13–Si(s)": [2.66], "I13–Mo(s)": [3.08]}, "own_bonds_Å": {"C1–N5": 1.5, "N5–C6": 1.49, "N5–Si10": 2.04, "Si10–I11": 2.7, "Si10–I12": 2.59, "Si10–I13": 2.99}, "bader_charge_e": -0.84, "bader_charges_e": {"C1": 0.25, "N5": -1.42, "C6": 0.27, "Si10": 1.02, "I11": -0.35, "I12": -0.42, "I13": -0.34}, "work_function_eV": {"clean": 4.7, "with_it": 4.7}, "d_band_centre_of_the_bonded_atoms_when_clean_eV": -0.28, "largest_move_of_a_slab_atom_Å": 0.2, "wavenumbers_cm-1": "27 34 39 50 59 77 82 103 106 122 158 201 204 237 248 281 304 313 331 458 515 844 968 1060 1080 1129 1177 1371 1399 1410 1418 1437 1446 2903 2941 2982 3008 3055 3069", "poses_and_their_eV_above_it_on_the_structures_mesh": [["N to 1 Si; Si to 1 Si; I to 1 Mo; I to 1 Mo and 1 Si", 0.0], ["I to 1 Mo (×2)", 0.19], ["I to 1 Mo (×2)", 0.37], ["I to 1 Mo (×2)", 0.38]], "structure_Å": "C1 0.00 0.00 2.89; H2 1.09 0.05 2.78; H3 -0.25 -0.17 3.95; H4 -0.42 0.95 2.56; N5 -0.50 -1.14 2.06; C6 0.35 -2.30 2.46; H7 0.17 -2.56 3.51; H8 1.41 -2.02 2.33; H9 0.14 -3.17 1.82; Si10 -2.50 -1.52 2.25; I11 -2.45 -4.21 2.39; I12 -2.78 -1.33 4.82; I13 -3.03 1.43 2.23; Si(s) -0.18 -0.68 0.15; Si(s) -4.10 -2.06 0.14; Mo(s) -2.58 -4.14 -0.49; Mo(s) -1.73 1.33 -0.56; Si(s) -4.16 2.20 -0.04"}, "run_times": ["a search for a fragment's poses with the learned potential PET-MAD (85 atoms): 846 s on 16 vCPUs (AMD EPYC).", "relaxations with a learned potential, and not DFT (85 atoms): 29 s on one shared H100.", "rev-vdW-DF2 relaxation of a slab, 7 runs (72 to 85 atoms): 31 to 322 s each on 16 vCPUs (AMD EPYC, Intel Xeon).", "rev-vdW-DF2 single point on a slab, with a search for lower electronic states, 3 runs (72 to 85 atoms): 31 to 800 s each on 16 vCPUs (AMD EPYC, Intel Xeon).", "r²SCAN+rVV10 single point on a slab, with a search for lower electronic states, 2 runs (72 to 85 atoms): 218 to 227 s each on 16 vCPUs (AMD EPYC).", "optB88-vdW single point on a slab, with a search for lower electronic states, 2 runs (72 to 85 atoms): 66 to 76 s each on 16 vCPUs (AMD EPYC).", "RPBE single point on a slab, with a search for lower electronic states, 2 runs (72 to 85 atoms): 62 to 99 s each on 16 vCPUs (AMD EPYC, Intel Xeon).", "rev-vdW-DF2 force constants of an adsorbate by finite differences in the DFT code, 3 runs (85 atoms): 460 to 1,098 s each on 16 vCPUs (AMD EPYC, Intel Xeon)."]}